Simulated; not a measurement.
{"formula": "SrLa2MgIr", "space_group": "P4/mmm", "property": "Bader charges", "method": {"name": "r²SCAN, with Bader's analysis of the density", "program": "our DFT code", "known_error": "In our tests on over 100 crystals, our DFT code's and VASP's mean charges of an element differed by 0.01 e in the median, and by about 0.3 e at most, in perchlorates, where our DFT code's match a calculation with all the electrons."}, "notes": ["A Bader charge is not an oxidation state: in a salt it's usually smaller, and in an alloy it also counts how the atoms share the space.", "Our own script averages the atoms' charges, and gives any maximum of the density on a bond between two like atoms of a non-metal or metalloid to those atoms.", "Electrons between the atoms, as in an electride, count as an atom's unless the density has a maximum there.", "The values leave out spin–orbit coupling."], "structure": {"cell": {"a": 5.606, "c": 5.429}, "sites": [["Sr", "1a", 0, 0, 0], ["La", "2e", 0, 0.5, 0.5], ["Mg", "1c", 0.5, 0.5, 0], ["Ir", "1d", 0.5, 0.5, 0.5]], "relaxed_in": "r²SCAN", "starting_structure": "a calculated one from the Alexandria database"}, "values": {"mean_charges_e": {"Sr": 0.88, "La": 0.71, "Mg": 0.99, "Ir": -3.23}, "mean_basin_volumes_Å3": {"Sr": 30.1, "La": 35.5, "Mg": 17.0, "Ir": 51.6}, "electrons_outside_the_atoms_per_formula_unit": 0.06}, "ground_state": {"method": "r²SCAN", "program": "our DFT code", "energy_above_hull_meV_per_atom": 90, "magnetic_order": "none"}, "notes_on_the_results": {"notes": ["The density has maxima away from the nuclei, whose 0.06 electrons per formula unit belong to no atom."]}, "run_times": {"this_property": ["Our DFT code, r²SCAN single point with Bader charges (5 atoms, 500 k-points): 21 s on 4 vCPUs (AMD EPYC)."]}}